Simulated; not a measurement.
{"formula": "HgGaPaO5", "space_group": "C2/c", "property": "band gap", "method": {"name": "HSE06, without phonons or spin–orbit coupling, but for the values that name the coupling", "program": "dft", "known_error": "In our three tests on gaps that end in an empty f level, HSE06 without spin–orbit coupling lay 0 to 1.1 eV above the measured optical gap."}, "notes": ["HSE06's band edges were sought on its k-mesh, at points where the ground state's bands lie at or near their edges, and where its own levels pointed to a narrower gap. So a place that symmetry doesn't fix is usually taken from those bands, and is only rough.", "The change that spin–orbit coupling makes to the gap is from HSE06 made self-consistent with it.", "Coordinates of k are in the reciprocal axes of the conventional cell.", "The remaining notes are on the crystal's structure and ground state.", "Few compounds of Pa have been made, so a missing competing phase is likelier than usual."], "values": {"band_gap_eV": 3.73, "gap_type": "indirect", "valence_top_at": "near k = (0.03, 0.61, 0.03)", "conduction_bottom_at": "Γ", "least_direct_gap_eV": 3.86, "least_direct_gap_at": "Γ", "band_gap_with_spin_orbit_eV": 3.63, "least_direct_gap_with_spin_orbit_eV": 3.77}, "structure": {"cell": {"a": 8.191, "b": 8.97, "c": 8.301, "beta": 117.87}, "sites": [["Hg", "4e", 0, 0.0688, 0.25], ["Ga", "4e", 0, 0.4099, 0.25], ["Pa", "4c", 0.25, 0.25, 0], ["O", "4e", 0, 0.8373, 0.25], ["O", "8f", 0.0844, 0.2679, 0.1446], ["O", "8f", 0.183, 0.4703, 0.9125]], "relaxed_in": "r²SCAN", "starting_structure": "a calculated one from the Alexandria database"}, "ground_state": {"method": "r²SCAN", "program": "dft", "energy_above_hull_meV_per_atom": 92, "band_gap_eV": 2.64, "band_gap_with_spin_orbit_eV": 2.54, "magnetic_order": "none"}, "run_times": {"this_property": ["HSE06 single point with band energies, 2 runs (16 atoms): 75 s (18 k-points, bands at 2 k-points) and 3.2 min (45 k-points, bands at 8 k-points) on 16 vCPUs (Intel Xeon).", "HSE06+SOC single point with band energies (16 atoms, 18 k-points, bands at 2 k-points): 8.6 min on 16 vCPUs (Intel Xeon).", "Together these used 3.5 vCPU-hours."]}}